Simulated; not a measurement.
{"formula": "Al2Si4O10(O2)", "space_group": "P-1", "property": "orbital make-up of the electronic states", "method": {"name": "r²SCAN+rVV10, with Löwdin's projections of the states", "program": "our DFT code", "known_error": "In our tests on 61 crystals, our DFT code and VASP agreed within 0.05 eV on a centre and 1 point on a share nine times in ten, but another choice of orbitals often changes a share by 10 to 60% of itself, and typically moves a centre by 0.1 eV, or by 0.3 for an early metal's d and 0.7 for a metal's p."}, "notes": ["Our DFT code projects the states on free atoms' orbitals, made orthogonal by Löwdin's method, and our own script averages over energy, so counts and shares are approximate.", "A shell's centre is the mean energy of the middle 80% of its filled states, over all its element's atoms, and its marks are the means around their 10% and 90% points. Its count includes its share of the bonds, so a formally empty shell has one too.", "What a shell has below the lowest energy that is counted, as in the 2s bands of N, O and F, is left out, so its count can be short.", "Energies are from the valence-band top, and states are counted down to −12 eV. A shell may have gaps between its marks, so its centre is a mean and needn't be a level. Weight in a distant band can pull a mark far out, and the centre too.", "The shares of the highest filled and the lowest empty state are means over any states that are degenerate with them. Those within 0.3 eV can differ, since a flatter band nearby can outweigh that state.", "The rest of the states lies in shells that aren't named, such as most elements' outer s, or in no orbital, as between the atoms.", "The remaining notes are on the crystal's structure and ground state.", "The gap in r²SCAN+rVV10 is typically 20 to 30% too narrow, by our tests."], "structure": {"cell": {"a": 5.214, "b": 5.222, "c": 9.274, "alpha": 85.96, "beta": 79.53, "gamma": 60.08}, "sites": [["Al", "2i", 0.1857, 0.1854, -0.0002], ["Si", "2i", 0.2394, 0.5065, 0.7033], ["Si", "2i", 0.4151, 0.1499, 0.2978], ["O", "2i", 0.0569, 0.9217, 0.072], ["O", "2i", 0.0624, 0.2839, 0.3643], ["O", "2i", 0.1394, 0.4959, 0.8802], ["O", "2i", 0.3937, 0.174, 0.6367], ["O", "2i", 0.4724, 0.6288, 0.6655], ["O", "2i", 0.4591, 0.1028, 0.1205]], "relaxed_in": "r²SCAN+rVV10", "starting_structure": "a calculated one from the Alexandria database"}, "values": {"filled_shells": {"Al 3p": {"electrons_per_atom": 0.6, "centre_eV": -4.83, "lower_mark_eV": -6.9, "upper_mark_eV": -2.5}, "Si 3p": {"electrons_per_atom": 0.9, "centre_eV": -5.64, "lower_mark_eV": -7.7, "upper_mark_eV": -3.1}, "O 2p": {"electrons_per_atom": 5.1, "centre_eV": -3.77, "lower_mark_eV": -7.3, "upper_mark_eV": -1.5}}, "shares_within_0.3_eV_of_the_valence_band_top_percent": {"O 2p": 99, "the rest": 1}, "shares_within_0.3_eV_of_the_conduction_band_bottom_percent": {"O 2p": 88, "Al 3p": 2, "Si 3p": 1, "the rest": 9}, "shares_of_the_highest_filled_state_percent": {"O 2p": 99, "the rest": 1}, "shares_of_the_lowest_empty_state_percent": {"O 2p": 81, "Al 3p": 5, "the rest": 13}}, "ground_state": {"method": "r²SCAN+rVV10", "program": "our DFT code", "energy_above_hull_meV_per_atom": 82, "magnetic_order": "none"}, "run_times": {"this_property": ["Our DFT code, r²SCAN+rVV10 single point with density of states (18 atoms, 108 k-points, 936-point k-mesh for the density of states): 33 s on 16 vCPUs (AMD EPYC)."]}}